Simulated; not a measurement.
{"formula": "La2YInC", "space_group": "P4/mmm", "property": "optical response and colour of a metal", "method": {"name": "r²SCAN", "program": "dft", "known_error": "In our tests on 21 metals, its reflectance near 633 nm missed the measured one by 4 percentage points in the median, but by 19 to 28 in copper, TiN and AuAl₂, and in an earlier test by 38 in VN."}, "notes": ["The spectrum is that of independent particles, without local fields or spin–orbit coupling. The free electrons' damping isn't calculated, but taken as 0.1 eV. The transitions between bands are smeared by 0.1 eV, and their lifetimes, which would smooth peaks and dips, are left out.", "A reflectance is a flat surface's at normal incidence, and the colour is that of its mirror reflection in daylight. They and ε are means over polarisations. The film is free-standing and has that mean ε, and the sunlight is AM1.5G. The sphere is far smaller than the wavelength, and a value for a range is a mean over photon energy.", "r²SCAN misplaces the f levels of La, so the transitions from or to them are unreliable.", "The lowest plasmon is taken as the first energy at which ε₁ rises through zero with an ε₂ under 2, or under 5 if that zero is sharp. The strongest peak of energy loss can lie far higher. Over 8 eV ε₁ often grazes zero, so the plasmon can be many eV wide, and another zero could have counted. Its energy hasn't been tested against measurement."], "values": {"unscreened_plasma_energy_of_free_electrons_eV": 1.46, "polarisation_of_plasmon_and_onset": "none, as they are those of the mean ε", "lowest_plasmon_eV": 12.08, "interband_onset_eV": null, "reflectance_percent": {"450 nm": 46, "550 nm": 51, "633 nm": 48, "650 nm": 48}, "permittivity_at_633_nm": {"ε1": 3.9, "ε2": 17}, "interband_ε2": {"0.5 eV": 28, "0.75 eV": 23, "1 eV": 21, "1.25 eV": 22, "1.5 eV": 22, "2 eV": 17, "3 eV": 11, "5 eV": 8.6}, "colour_CIELAB": {"L*": 76, "a*": -2, "b*": 4, "C*": 5}, "sunlight_absorbed_by_an_opaque_piece_percent": 51, "daylight_through_a_10_nm_film_percent": 27, "width_of_hyperbolic_range_eV": 0.0, "absorption_of_a_small_sphere_in_water_um2_per_um3": {"400 to 700 nm": 18, "700 to 1350 nm": 5.1}, "mean_interband_ε2_from_800_to_2500_nm": 23}, "structure": {"cell": {"a": 5.251, "c": 4.971}, "sites": [["La", "2e", 0, 0.5, 0.5], ["Y", "1a", 0, 0, 0], ["In", "1c", 0.5, 0.5, 0], ["C", "1b", 0, 0, 0.5]], "relaxed_in": "r²SCAN", "starting_structure": "a calculated one from the Alexandria database"}, "ground_state": {"method": "r²SCAN", "program": "dft", "energy_above_hull_meV_per_atom": 39, "magnetic_order": "none"}, "notes_on_the_results": {"notes": ["The free electrons' plasma energy is 1.46 eV (1.5 across c and 1.4 along c). The mean ε₁ first rises through zero at 0.24 eV, but with an ε₂ of 51 that is too damped to count as a plasmon. The lowest zero that is sharp, or has little loss, is the plasmon at 12.08 eV. By axis, the lowest plasmons are: none under 8 eV (a zero at 0.25 eV is too damped) across c and 7.65 eV (a zero at 0.22 eV is too damped) along c.", "Up to 8 eV, the mean ε₂ of the transitions between bands has a local peak of 10 at 4.8 eV. It is already over 1 at 0.3 eV, the lowest energy that is looked at, so no onset is given. A clear window, in which it stays under 1 just above the plasmon, is looked for only where the plasmon lies under 5 eV.", "At 633 nm, depending on the polarisation, it reflects 50% across c and 43% along c, a contrast of 7 points.", "The absorption of a small sphere of it in water has no strong, clear peak between 0.5 and 5 eV, but rises to 62 μm² per μm³ by 5 eV. The sphere's plasmon needs ε₁ near −3.5 and a small ε₂.", "From 2.18 eV to 2.81 eV, ε₁ is negative for one polarisation and positive for another, and that is the widest of several such stretches. But to count as hyperbolic it has to be larger in size than ε₂ in both, and no such range is 0.05 eV wide. Within that stretch it comes nearest at 2.48 eV, where ε is −2.6 + 13i across c and 3.0 + 13i along c."]}, "run_times": {"this_property": ["r²SCAN single point with independent-particle optics (5 atoms, 384 k-points, 96-point k-mesh for the optics, 94 bands, k·p interpolation between the k-points): 34 s on 4 vCPUs (AMD EPYC)."]}}